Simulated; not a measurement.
{"formula": "TlSr2IO6", "space_group": "R3", "property": "electric field gradients and quadrupole couplings", "method": {"name": "r²SCAN", "program": "dft", "known_error": "In our tests on 74 crystals, 83 quadrupole couplings of various elements lay typically 10% from the measured ones, and within 25% four times in five, though small ones can be far off."}, "notes": ["The gradients are for atoms at rest. Vzz is the tensor's principal value of largest size. A coupling is the size of eQVzz/h, for the isotope's tabulated quadrupole moment Q (Stone, IAEA, INDC(NDS)-0833, 2021). A site's number counts its element's sites in the structure's order.", "Spin–orbit coupling is left out, which can move the gradients at and beside Tl and I. In our tests it moved some heavy elements' by next to nothing, and Bi's in Bi₂Se₃ by over half.", "We haven't compared a gradient at Tl with measurement, so the known error doesn't cover it.", "The remaining notes are on the crystal's structure and ground state.", "The gap in r²SCAN is typically 20 to 30% too narrow, by our tests."], "structure": {"cell": {"a": 6.052, "c": 16.185}, "sites": [["Tl", "3a", 0, 0, 0], ["Sr", "3a", 0, 0, 0.2184], ["Sr", "3a", 0, 0, 0.7397], ["I", "3a", 0, 0, 0.5336], ["O", "9b", 0.0746, 0.4026, 0.1377], ["O", "9b", 0.0874, 0.6731, 0.2732]], "relaxed_in": "r²SCAN", "starting_structure": "a calculated one from the Alexandria database"}, "values": {"sites": {"Tl": {"Vzz_1e21_V_per_m2": 5.63, "asymmetry": 0.0}, "Sr1": {"Vzz_1e21_V_per_m2": 10.3, "asymmetry": 0.0, "isotope": "87Sr", "quadrupole_coupling_size_MHz": 76.0, "highest_NQR_line_MHz": 12.7}, "Sr2": {"Vzz_1e21_V_per_m2": -1.91, "asymmetry": 0.0, "isotope": "87Sr", "quadrupole_coupling_size_MHz": 14.1, "highest_NQR_line_MHz": 2.35}, "I": {"Vzz_1e21_V_per_m2": 0.85, "asymmetry": 0.0, "Vzz_axis": "along c", "isotope": "127I", "quadrupole_coupling_size_MHz": 14.1, "highest_NQR_line_MHz": 4.24}, "O1": {"Vzz_1e21_V_per_m2": 14.9, "asymmetry": 0.06, "isotope": "17O", "quadrupole_coupling_size_MHz": 9.23, "highest_NQR_line_MHz": 2.77}, "O2": {"Vzz_1e21_V_per_m2": 13.8, "asymmetry": 0.08, "isotope": "17O", "quadrupole_coupling_size_MHz": 8.55, "highest_NQR_line_MHz": 2.56}}}, "ground_state": {"method": "r²SCAN", "program": "dft", "energy_above_hull_meV_per_atom": 96, "magnetic_order": "none"}, "notes_on_the_results": {"notes": ["By Löwdin's projections, I's p orbital along the axis of Vzz holds 0.83 electrons, and the two across it 0.83 each on average. These counts move charge from anions to cations, so they compare only between sites with like neighbours, and to about 0.03 electron. In our tests an imbalance of under 0.2 electron followed the gradient poorly."]}, "run_times": {"this_property": ["r²SCAN single point with electric field gradients (10 atoms, 6×6×6 k-mesh): 21 s on 4 vCPUs (Intel Xeon).", "r²SCAN single point (10 atoms, 6×6×6 k-mesh): 22 s on 4 vCPUs (Intel Xeon).", "Together these used 2.9 vCPU-minutes."]}}